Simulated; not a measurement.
{"subject": "Segregation of S in place of Al to the metastable form of the Σ5 (310)[001] symmetric tilt boundary of CuAl2 (θ phase)", "series": ["Guests in place of Al at the metastable form of the Σ5 (310)[001] symmetric tilt boundary of CuAl2 (θ phase), in which the guest changes", "S in place of Al at the grain boundaries of CuAl2 (θ phase), in which the boundary changes"], "method": "Plane-wave PAW r²SCAN, at a cutoff of 450 eV, with no spin–orbit coupling, zero-point energy or entropy. The periodic cell has 168 sites and one guest for every 0.91 nm² of the boundary, 9.6 Å from its images. Its size is fixed, and its second boundary, whose atoms are held, is 13.4 Å away. The learned potential PET-MAD proposed forms at the boundary from 84 starts. r²SCAN relaxed 7 of those forms, mostly the likeliest to be lowest. The perfect crystal, in a cell of 96 sites, was searched likewise. Throughout, the perfect crystal included, the guest replaces one Al atom. It may prefer another sort of site, which isn't compared here. A guest beside a vacancy wasn't tried, and a large one may lie lower there. Relaxations ran to 0.015 eV/Å, looser than the program's default, on 4 k-points with a Gaussian smearing of 0.25 eV. Each energy is a single point on 23 k-points, at a smearing of 0.15 eV, with a search for lower electronic states, extrapolated to no smearing. In those the program solves a few k-points and interpolates to the rest, which isn't its default, and the search's trials take a coarser mesh. The other cells' meshes are about as dense. The other methods are such single points on r²SCAN's lowest structures, scaled to their own volume of CuAl2: PBEsol (360 eV, lengths × 1.0011) and RPBE (360 eV, lengths × 1.0199). Neighbours are an element's atoms up to 1.25 times as far as its nearest. A Bader charge is left out where the program warned that the basins are ill-defined. A segregation energy is a form's energy less that of the guest's lowest form in the perfect crystal, so a negative one means that the boundary binds it. Whether the guest would dissolve or precipitate isn't tested.", "known_errors": "In our tests on 6 cases in conducting compounds, twice the area moved the lowest segregation energy by 0.03 eV on average (3% of the mean size, and at most 0.05 eV), and the change in the work of separation by 0.02 eV on average (2% of the mean size, and at most 0.03 eV). Harder searches on other potentials found a form over 0.05 eV lower, in the bulk or at the boundary, in 1 of 20 random cases, and on the faces in 1 of 20. The wider cells were of NiAl, RuAl and TiN, the searches were in those, ZrN and TaN, and neither had a silicide or an antisite.", "lab_check": "Too few measurements could be compared to pass or fail our segregation energies in conducting compounds. Against the only one, a loosely measured free energy in NiAl, r²SCAN bound the guest too strongly, by 438% of the measured size.", "clean_boundary": {"method": "r²SCAN", "crystal": "θ phase", "sigma": 5, "disorientation_deg": 36.87, "energy_J_m2": 0.562, "excess_volume_A": 0.13, "work_of_separation_J_m2": 2.14, "roomiest_hole_radius_A": 2.15, "roomiest_hole_radius_in_the_bulk_A": 1.85, "repeat_in_coincidence_cells": 1, "found_by": "A search of 3,098 trials on interatomic potentials, ranked by the learned PET-MAD, varied the grains' slide, the boundary's number of atoms and its repeat, at the crystal's composition. r²SCAN relaxed the lowest candidates, and this is the lowest of those that ended soundly, or the simplest that ties with it. "}, "in_the_perfect_crystal": [{"form": "in place of Al", "r²SCAN": {"site_without_the_guest": {"neighbours": "4 Cu at a mean 2.56 Å and 11 Al at a mean 3.04 Å", "Voronoi_volume_A3": 15.6}, "guest_off_that_site_A": 1.13, "guest_to_neighbours_A": {"Al": [2.36, 2.37, 2.41, 2.77], "Cu": [2.52, 2.52]}, "guest_Voronoi_volume_A3": 16.2, "largest_move_of_the_host_A": 0.28, "guest_Bader_charge_e": -1.6}}], "at_the_boundary": [{"form": "in place of Al, 0.7 Å from the plane", "such_places_per_nm2": 2.2, "r²SCAN": {"site_without_the_guest": {"neighbours": "2 Cu at a mean 2.54 Å and 7 Al at a mean 2.81 Å", "Voronoi_volume_A3": 17.2}, "guest_off_that_site_A": 1.49, "guest_to_neighbours_A": {"Al": [2.33, 2.38, 2.44, 2.53, 2.87], "Cu": [3.2, 3.48, 3.56, 3.74, 3.82, 3.87]}, "guest_Voronoi_volume_A3": 18.6, "largest_move_of_the_host_A": 0.54, "guest_Bader_charge_e": -1.77, "segregation_energy_eV": -1.78}}, {"form": "off its site, 0.9 Å from the plane, with one Al site left empty 2.1 Å away", "such_places_per_nm2": 2.2, "r²SCAN": {"site_without_the_guest": {"neighbours": "4 Cu at a mean 2.62 Å and 8 Al at a mean 2.97 Å", "Voronoi_volume_A3": 16.2}, "guest_off_that_site_A": 2.06, "guest_to_neighbours_A": {"Al": [2.31, 2.4, 2.43, 2.45]}, "guest_Voronoi_volume_A3": 18.8, "largest_move_of_the_host_A": 1.46, "guest_Bader_charge_e": -1.77, "segregation_energy_eV": -1.65}}, {"form": "off its site, 0.9 Å from the plane, with one Al site left empty 2.8 Å away", "such_places_per_nm2": 2.2, "r²SCAN": {"site_without_the_guest": {"neighbours": "4 Cu at a mean 2.53 Å and 10 Al at a mean 3.08 Å", "Voronoi_volume_A3": 16.1}, "guest_off_that_site_A": 2.77, "guest_to_neighbours_A": {"Al": [2.33, 2.39, 2.45, 2.51, 2.59], "Cu": [3.0, 3.33, 3.69, 3.74]}, "guest_Voronoi_volume_A3": 17.9, "largest_move_of_the_host_A": 1.3, "segregation_energy_eV": -0.8}}, {"form": "off its site, 0.6 Å from the plane, with one Al site left empty 2.7 Å away", "such_places_per_nm2": 2.2, "r²SCAN": {"site_without_the_guest": {"neighbours": "4 Cu at a mean 2.56 Å and 10 Al at a mean 3.02 Å", "Voronoi_volume_A3": 16.6}, "guest_off_that_site_A": 2.67, "guest_to_neighbours_A": {"Al": [2.39, 2.39, 2.46, 2.48, 2.57], "Cu": [3.12, 3.48, 3.54, 3.63, 3.81]}, "guest_Voronoi_volume_A3": 19.0, "largest_move_of_the_host_A": 1.49, "segregation_energy_eV": -0.61}}, {"form": "off its site, 0.9 Å from the plane, with one Al site left empty 2.6 Å away", "such_places_per_nm2": 2.2, "r²SCAN": {"site_without_the_guest": {"neighbours": "4 Cu at a mean 2.50 Å and 8 Al at a mean 2.96 Å", "Voronoi_volume_A3": 15.5}, "guest_off_that_site_A": 2.6, "guest_to_neighbours_A": {"Al": [2.36, 2.38, 2.4, 2.46], "Cu": [2.95, 3.43, 3.66]}, "guest_Voronoi_volume_A3": 20.0, "largest_move_of_the_host_A": 1.22, "segregation_energy_eV": -0.57}}, {"form": "off its site, on the plane, with one Al site (the roomiest) left empty 1.6 Å away", "such_places_per_nm2": 2.2, "r²SCAN": {"site_without_the_guest": {"neighbours": "4 Cu at a mean 2.67 Å and 10 Al at a mean 3.19 Å", "Voronoi_volume_A3": 18.6}, "guest_off_that_site_A": 1.55, "guest_to_neighbours_A": {"Al": [2.27, 2.34, 2.36], "Cu": [3.05, 3.33, 3.55, 3.74, 3.77]}, "guest_Voronoi_volume_A3": 20.2, "largest_move_of_the_host_A": 0.32, "guest_Bader_charge_e": -1.68, "segregation_energy_eV": -0.53}}], "lowest_form": {"segregation_energy_eV": {"r²SCAN": -1.78, "PBEsol": -1.51, "RPBE": -1.45}, "agreement": "The methods agree on the sign. In r²SCAN, PBEsol and RPBE the boundary binds the guest. They span 0.33 eV, or 19% of the largest."}, "cohesion": {"method": "The cell is parted at the weakest cut that was found for the clean boundary (others may be as weak) by 13 Å of vacuum, with a dipole correction, and relaxed. The change in the work of separation is the guest's energy on the faces less that in its lowest form at the boundary (Rice and Wang's measure), so a positive one strengthens it and a negative one embrittles it. This is ideal brittle parting, with no plasticity, and it matters only as far as the guest gathers there. r²SCAN relaxed 8 of the potential's forms on the faces.", "lab_check": "Too few measurements could be compared to pass or fail our changes to cohesion in conducting compounds. r²SCAN had the right sign for 0 of 2 guests that mechanical tests find to strengthen NiAl's boundaries, or for 2 of 2 with the guest left where the cut finds it. No other compound was checked.", "with_the_guest_in_its_lowest_form_on_or_just_under_either_face": {"form": "1.1 Å beyond the outermost plane of a face that ends in Al and Cu, with one Al site left empty 3.2 Å away", "r²SCAN": {"site_without_the_guest": {"neighbours": "2 Cu at a mean 2.58 Å and 4 Al at a mean 2.71 Å"}, "guest_off_that_site_A": 3.19, "guest_to_neighbours_A": {"Al": [2.31, 2.35, 2.43]}, "largest_move_of_the_host_A": 0.28, "guest_Bader_charge_e": -1.61, "change_in_work_function_eV": 0.09, "segregation_energy_eV": -2.31}, "change_in_work_of_separation_eV_per_guest": {"r²SCAN": -0.54, "PBEsol": -0.63, "RPBE": -0.77}, "at_this_coverage": {"r²SCAN": {"J_m2": -0.09, "percent_of_the_clean_work": -4.4}}, "agreement": "The methods agree on the sign. In r²SCAN, PBEsol and RPBE it lowers the work of separation of the boundary. They span 0.23 eV, or 30% of the largest."}, "with_the_guest_left_where_that_cut_finds_it": {"form": "0.4 Å beyond the outermost plane of a face that ends in Al, with one Al site left empty on the other face", "r²SCAN": {"site_without_the_guest": {"neighbours": "2 Cu at a mean 2.57 Å and 8 Al at a mean 2.92 Å"}, "guest_to_neighbours_A": {"Al": [2.23, 2.24]}, "largest_move_of_the_host_A": 0.41, "guest_Bader_charge_e": -1.49, "change_in_work_function_eV": 0.44, "segregation_energy_eV": -1.53}, "change_in_work_of_separation_eV_per_guest": {"r²SCAN": 0.24, "PBEsol": 0.19, "RPBE": -0.06}, "at_this_coverage": {"r²SCAN": {"J_m2": 0.04, "percent_of_the_clean_work": 2.0}}, "agreement": "The methods disagree on the sign. In RPBE it lowers the work of this parting, which isn't the easiest. In r²SCAN and PBEsol it raises the work of this parting, which isn't the easiest. They span 0.30 eV, or 125% of the largest."}}, "structure": {"about": "The lowest form at the boundary, relaxed in r²SCAN, in Å, from the guest outwards. The boundary is normal to z.", "cell": [[9.599, 0.0, 0.0], [-2.4, 9.489, 0.0], [0.0, 0.0, 26.826]], "atoms": "S 0.00 0.00 0.00; Al 1.12 2.04 -0.06; Al 1.20 -1.44 1.45; Al -1.20 0.68 2.02; Al -1.10 -1.53 -1.69; Al 1.30 0.49 -2.52; Cu 0.07 -3.20 -0.16; Cu 0.05 2.69 -2.21; Cu 0.02 2.95 1.99; Al -1.21 -2.57 2.17; Al -3.38 1.50 0.18; Cu 0.03 -0.85 3.65; Al 3.62 0.99 -0.59; Cu -2.35 -3.00 -0.10; Cu 2.43 -3.02 -0.14; Al -3.53 -1.09 1.26; Al 1.27 -2.81 -2.39; Al 1.22 1.38 3.53; Cu -2.34 2.57 -2.05; Al -1.11 3.87 -0.38; Al -1.16 1.10 -3.72; Cu 0.07 -1.15 -3.89; Cu 2.45 2.64 -2.11; Cu -2.33 2.87 1.95; Cu 2.45 2.86 1.90; Al 3.63 -1.43 -1.70; Al 3.68 0.66 2.07; Al -3.57 0.39 -2.32; Cu -2.35 -0.84 3.65; Cu 2.43 -0.83 3.63; Cu -2.33 -1.16 -3.88; Cu 2.47 -1.16 -3.96; Al 1.18 -4.27 1.93; Al 3.70 -2.42 2.10; Al 1.25 4.67 0.85; Al -3.56 -2.79 -2.35; Al -1.12 -4.60 -1.99; Al -3.58 1.39 3.58; Al 1.24 -3.00 4.17; Al 3.71 1.11 -3.75; Al 1.27 2.92 -4.38; Al -1.16 3.20 4.21; Al -1.15 0.76 5.30; Al 3.59 4.14 -0.52; Al -1.13 -3.36 -4.30; Al 1.27 0.46 -5.49; Cu 4.88 -2.97 -0.12; Al -3.59 4.43 0.64; Al -1.14 4.29 -3.67; Cu -4.73 2.64 -2.01; Al -3.51 -4.27 1.91; Cu -4.78 2.86 1.93; Al 1.24 4.60 3.54; Al -1.15 -2.35 5.38; Al 1.25 -0.54 5.94; Al 3.62 -4.55 -1.92; Cu 4.85 -0.85 3.66; Al -3.54 -3.00 4.17; Al -3.54 2.90 -4.29; Al -1.13 -0.93 -6.15; Al 1.26 -2.70 -5.59; Cu 4.87 -1.16 -3.93; Al 3.64 3.19 4.16; Al 3.65 0.76 5.29; Al -3.52 0.46 -5.47; Al 3.68 -3.36 -4.29; Al 1.26 2.64 5.93; Al -1.13 2.30 -6.12; Al 3.66 4.29 -3.64; Al -3.55 4.53 3.52; Al 3.64 -2.34 5.37; Al -3.55 -0.54 5.95; Al -3.52 -2.69 -5.59; Al 3.68 -0.95 -6.19; Cu 0.05 -4.61 5.72; Al -3.54 2.64 5.96; Cu 0.07 4.56 -5.90; Al 3.69 2.32 -6.12; Cu 0.07 1.10 7.56; Cu -2.34 -4.61 5.70; Cu 0.08 0.69 -7.70; Cu 2.46 -4.60 5.71; Cu -2.32 4.54 -5.88; Cu 2.47 4.56 -5.88; Al 1.27 -2.93 7.20; Al -1.12 -1.14 7.78; Cu -2.33 1.09 7.56; Cu 2.47 1.09 7.55; Cu -2.32 0.70 -7.69; Cu 2.48 0.70 -7.70; Al -1.13 3.32 7.33; Al 1.28 2.95 -7.47; Al -1.12 -3.32 -7.47; Al 1.28 -1.57 -8.03; Al -3.53 -2.94 7.20; Al 3.68 -1.14 7.78; Al -3.52 2.96 -7.47; Cu 4.86 -4.61 5.70; Cu -4.72 4.55 -5.87; Al 3.66 3.32 7.32; Al -3.51 -1.57 -8.03; Al 3.69 -3.33 -7.49; Cu -4.73 1.10 7.57; Cu -4.72 0.70 -7.69; Al -1.13 -4.34 7.93; Al 1.28 -0.47 9.14; Al -1.12 -0.93 -9.22; Al 1.28 -4.67 -8.14; Al -1.11 2.36 -9.21; Al 1.28 2.75 9.14; Al 3.67 -4.33 7.93; Cu 0.08 -2.68 9.43; Al -3.52 -0.47 9.14; Al 3.69 -0.93 -9.22; Al -1.12 1.42 9.81; Al 1.29 0.94 -9.88; Al -3.51 -4.66 -8.13; Cu -2.31 -2.67 9.43; Cu 2.49 -2.67 9.43; Al -3.51 2.75 9.15; Al 3.69 2.37 -9.21; Cu 0.09 -3.08 -9.78; Cu -2.31 -3.08 -9.78; Al -3.52 0.94 -9.88; Cu 2.49 -3.08 -9.79; Al 3.68 1.42 9.81; Al -1.11 4.57 9.70; Al 1.29 4.19 -9.88; Cu 4.88 -2.68 9.42; Al -1.11 -1.01 11.00; Al -3.51 4.18 -9.88; Cu 4.89 -3.08 -9.78; Al 1.29 -1.49 -11.34; Al -1.11 0.27 -11.50; Al 1.29 0.76 11.48; Al 3.69 -1.01 11.00; Cu 0.07 2.62 -11.42; Cu 0.10 3.08 11.41; Al 1.29 -2.27 11.59; Al -1.11 -4.15 11.11; Cu -2.29 2.62 -11.42; Al -3.51 -1.49 -11.34; Cu 2.51 2.62 -11.42; Al -3.51 0.76 11.49; Cu -2.32 3.08 11.41; Cu 2.48 3.08 11.41; Al 3.69 0.27 -11.50; Al -5.91 4.57 9.69; Al -3.51 -2.27 11.59; Al 1.29 -4.63 -11.40; Al 3.69 -4.15 11.12; Al -1.11 -2.81 -12.15; Cu -4.73 2.62 -11.42; Cu -4.70 3.08 11.41; Al 1.29 0.99 -12.65; Al -3.51 -4.63 -11.40; Al 3.69 -2.81 -12.15; Al -1.11 1.63 13.02; Al -3.51 0.99 -12.65; Cu 0.07 -0.89 13.28; Cu -2.28 -0.89 13.28; Cu 2.52 -0.89 13.28; Al 1.29 -4.59 12.73; Al 3.69 1.63 13.02; Al 1.29 4.00 -13.16; Al -3.51 -4.59 12.73; Cu 4.87 -0.89 13.28; Al -3.51 4.00 -13.16"}, "run_times": ["relaxations with the learned potential PET-MAD, which propose the guest's sites, 3 runs (96 to 168 atoms): 59 to 646 s each on 16 vCPUs (AMD EPYC, AMD EPYC 9755, Intel Xeon).", "r²SCAN relaxation, 22 runs (96 to 168 atoms): 84 to 590 s each on 8 vCPUs (AMD EPYC, Intel Xeon).", "r²SCAN single point, with a search for lower electronic states, in the DFT code, 2 runs (96 atoms): 326 to 375 s each on 8 vCPUs (AMD EPYC).", "PBEsol stresses of the perfect crystal, for its lattice, in the DFT code (6 atoms): 51 s on 16 vCPUs (AMD EPYC).", "PBEsol single point, with a search for lower electronic states, in the DFT code, 2 runs (96 atoms): 145 to 158 s each on 8 vCPUs (AMD EPYC, Intel Xeon).", "RPBE stresses of the perfect crystal, for its lattice, in the DFT code (6 atoms): 49 s on 16 vCPUs (AMD EPYC).", "RPBE single point, with a search for lower electronic states, in the DFT code, 2 runs (96 atoms): 138 to 387 s each on 8 vCPUs (AMD EPYC, Intel Xeon).", "r²SCAN single point, with a search for lower electronic states, in the DFT code, 2 runs (168 atoms): 38 s each on one H200.", "r²SCAN relaxation, 13 runs (168 atoms): 10 to 21 s each on one H100.", "r²SCAN single point, with a search for lower electronic states, in the DFT code, 5 runs (168 atoms): 581 to 802 s each on 16 vCPUs (AMD EPYC, Intel Xeon).", "r²SCAN single point, with a search for lower electronic states, in the DFT code, 3 runs (168 atoms): 31 to 46 s each on one H100.", "PBEsol single point, with a search for lower electronic states, in the DFT code, 2 runs (168 atoms): 19 to 21 s each on one H200.", "PBEsol single point, with a search for lower electronic states, in the DFT code, 3 runs (168 atoms): 19 to 24 s each on one H100.", "RPBE single point, with a search for lower electronic states, in the DFT code (168 atoms): 20 s on one H200.", "RPBE single point, with a search for lower electronic states, in the DFT code, 4 runs (168 atoms): 23 to 30 s each on one H100."]}